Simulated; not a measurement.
{"formula": "La6SbSe3S2", "space_group": "C2/m", "property": "relaxed structure and formation energy", "method": {"name": "r²SCAN+rVV10", "program": "dft"}, "notes": ["A learned potential took the relaxation's first steps, and DFT finished it. No distortion of lower symmetry was looked for, except any that an order of spins or orbitals brings, so the crystal may be unstable against one.", "The values with spin–orbit coupling rest on a further run, with no atom moved. All the others leave it out.", "The hull is built from a list of measured and predicted phases of these elements, in the same method. Most of those were relaxed by a learned potential and then loosely by DFT, which in a few left the potential's cell as it was.", "The states at the Fermi level are averaged over about 0.1 eV.", "A label such as La1 counts that element's sites, in the structure's order.", "The formation energy is relative to double hcp La, rhombohedral Sb, trigonal Se and orthorhombic S₈.", "Our list of phases has no other structure of this formula, so none was compared."], "structure": {"cell": {"a": 18.783, "b": 4.309, "c": 8.623, "beta": 103.5}, "sites": [["La", "4i", 0.1713, 0, 0.0976], ["La", "4i", 0.1707, 0, 0.5746], ["La", "4i", 0.494, 0, 0.7375], ["Sb", "2a", 0, 0, 0], ["Se", "2c", 0, 0, 0.5], ["Se", "4i", 0.3368, 0, 0.1688], ["S", "4i", 0.3315, 0, 0.6646]], "relaxed_in": "r²SCAN+rVV10", "before_relaxation": {"source": "a calculated one from the Alexandria database", "space_group": "C2/m", "cell": {"a": 18.823, "b": 4.314, "c": 8.679, "beta": 103.4}, "sites": [["La", "4i", 0.1715, 0, 0.0984], ["La", "4i", 0.1706, 0, 0.5751], ["La", "4i", 0.494, 0, 0.7373], ["Sb", "2a", 0, 0, 0], ["Se", "2c", 0, 0, 0.5], ["Se", "4i", 0.3369, 0, 0.1682], ["S", "4i", 0.3313, 0, 0.6637]]}}, "values": {"formation_energy_eV_per_atom": -2.186, "energy_above_hull_meV_per_atom": 31, "cohesive_energy_eV_per_atom": 5.72, "band_gap_eV": 0.0, "states_at_fermi_level_per_eV_per_atom": 0.53, "unenhanced_sommerfeld_coefficient_mJ_per_K2_per_mol_of_atoms": 1.26, "density_g_per_cm3": 6.15, "volume_Å3_per_atom": 28.28, "magnetic_order": "none", "formation_energy_with_spin_orbit_eV_per_atom": -2.187, "band_gap_with_spin_orbit_eV": 0.0, "states_at_fermi_level_with_spin_orbit_per_eV_per_atom": 0.53, "dimensions_of_bonding": 3, "is_polar": false, "nearest_neighbours_Å": {"La–S": 2.94, "La–Se": 2.99, "La–Sb": 3.11}, "neighbours": {"La1": "2 S at 2.98 Å, 3 Se (1 at 3.03 and 2 at 3.13 Å) and 1 Sb at 3.13 Å", "La2": "3 S (1 at 2.94 and 2 at 2.98 Å) and 3 Se (2 at 3.11 and 1 at 3.12 Å) [LaS₃Se₃ octahedron, angles 86 to 93°]", "La3": "1 S at 2.97 Å, 3 Se (2 at 2.99 and 1 at 3.09 Å) and 2 Sb at 3.11 Å [LaSSe₃, with angles of 89, 92, 93 and 177°]", "Sb": "6 La (4 at 3.11 and 2 at 3.13 Å) [octahedron, angles 87 to 93°]", "Se1": "6 La (4 at 2.99 and 2 at 3.12 Å)", "Se2": "6 La at 3.03 to 3.13 Å", "S": "6 La (1 at 2.94, 1 at 2.97 and 4 at 2.98 Å)"}, "lowest_mixture_of_other_formulas": [{"formula": "La2SeS", "space_group": "R-3m", "share_of_atoms": 0.667, "formation_energy_eV_per_atom": -2.372, "structure_is_from": "Alexandria"}, {"formula": "La3Sb2Se", "space_group": "Fddd", "share_of_atoms": 0.25, "formation_energy_eV_per_atom": -1.783, "structure_is_from": "Alexandria"}, {"formula": "LaSe", "space_group": "Fm-3m", "share_of_atoms": 0.083, "formation_energy_eV_per_atom": -2.274, "structure_is_from": "the Materials Project"}], "energy_above_that_mixture_meV_per_atom": 31}, "notes_on_the_results": {"notes": ["Through its 3 Se and 2 S, La1 shares edges with 8 La, and corners with 9 La (La–S/Se–La 92 to 178°). Through its 3 Se and 3 S, La2 shares edges with 12 La, and corners with 6 La (La–S/Se–La 175 to 180°). Through its 3 Se and 1 S, La3 shares edges with 5 La, and corners with 10 La (La–S/Se–La 92 to 180°). That count leaves out Sb.", "No lower state came from starting with parallel or opposed spins."], "on_the_method": {"known_error": "On compounds with a large volume per atom in our tests, it missed measured formation enthalpies by 0.06 eV per atom and volumes by 1.7% on average. Its competing phases and elements may have used any of our builds. Put on one zero, their energies agreed within 0.13 meV per atom in nine of ten, but about one magnetic run in fifty ended in another state."}}, "run_times": {"relaxation_and_ground_state": ["The learned potential PET-MAD, first guess at the structure, which DFT may not use (12 atoms): 20 s on 4 vCPUs (Intel Xeon).", "r²SCAN+rVV10 single point (12 atoms, 36 k-points, spin-polarised): 28 s on 4 vCPUs (AMD EPYC).", "r²SCAN+rVV10 single point, 11 runs (12 atoms): from 9 s (96 k-points, light settings) to 23 s (96 k-points, spin-polarised, light settings) on 16 vCPUs (AMD EPYC), summing to 2.7 min.", "r²SCAN+rVV10 relaxation (12 atoms, 135 k-points, 4 steps): 14 s on 16 vCPUs (AMD EPYC).", "r²SCAN+rVV10 single point with band energies (12 atoms, 135 k-points, bands at 196 k-points): 26 s on 16 vCPUs (AMD EPYC).", "r²SCAN+rVV10 single point with density of states (12 atoms, 80 k-points, 640-point k-mesh for the density of states): 21 s on 16 vCPUs (AMD EPYC).", "r²SCAN+rVV10+SOC single point with density of states (12 atoms, 80 k-points, 640-point k-mesh for the density of states): 82 s on 16 vCPUs (AMD EPYC).", "Together these used 85 vCPU-minutes."]}}